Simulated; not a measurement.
{"film": "amorphous In–Ga oxide (In:Ga = 1:2)", "defect": "one added H", "method": "Plane-wave PAW DFT in VASP 6.6.1, with the potentials In_d, Ga_d_GW, Zn, O and H, at 450 eV, in a periodic amorphous cell of about 72 metal atoms, made self-consistent at the one k-point (¼, ¼, ¼). Each run begins with a rough one in PBEsol, which in a charged cell gives a BRMIX warning, as it starts from neutral atoms. Every run is a single point at a structure that r²SCAN relaxed in our DFT code, in a cell that a learned potential had quenched. A defect's structure is a minimum from a search about one site. It needn't be the lowest there, nor its charge the stable one. The cell has one defect for about 100 O, and a uniform background cancels any charge. Its O are matched to the perfect film's by the least movement, which also names any vacant site, and a distance from the defect is from the nearest of that site and its H. r²SCAN and LAK are meta-GGAs, and HSE06 is a screened hybrid. A shift is a core electron's binding energy, as XPS sees it, less its element's mean in the perfect cell. An initial-state shift has no hole, and is that of the depth of r²SCAN's 1s level, for the metals too. A shift with the hole comes from the cost in total energy of taking an electron from one atom's O 1s, In 3d, Ga 2p or Zn 2p shell and out of the cell, while the valence electrons relax, without spin, and the atoms and the other core electrons are held. That cost less the 1s level's depth is set against its mean over eight O, or two atoms of that metal, drawn at random from the perfect cell, and the difference is added to the initial-state shift. A defect's cell is aligned with the perfect one on the levels of the half of the atoms that lie furthest from the defect. The atoms described are any hydroxyl's O, the nearest metal to any H on metal and, where electrons are trapped, the nearby metal or pair of metals whose spheres gain most s electrons in r²SCAN. Beside an H, those must also match the metals that hold the electrons in our DFT code. If that leaves no O or no metal, the most changed one is added, which is that within 4 Å whose 1s level the defect moves most, up or down. In, Ga and Zn count as bonded to O within 2.65, 2.35 and 2.5 Å, and to H within 2.45, 2.2 and 2.25, and H to O within 1.3.", "film's_making": "The film is modelled by 8 cubic, periodic and stoichiometric cells of 180 atoms, with no surface and no hydrogen of their own. A learned potential cooled each from a melt, at 10 K/ps from 1,900 to 700 K, at no pressure. r²SCAN relaxed the cells to zero pressure, though a cube keeps a shear stress of about 1 GPa, and aged them: it put a vacancy (neutral, and +2) or a proton at each O, or a hydride beside each metal atom, relaxed, undid that and relaxed again, and kept any form that was over 0.04 eV lower with no O–O or metal–metal bond. A wider search can still find lower ones. A sputtered or ALD film isn't made so, and its structure may differ.", "known_errors": "An initial-state shift can have the wrong sign beside a defect: in our first 450 or so defects, r²SCAN's hole added 0.4 to 1.0 eV at a hydroxyl, and took 0.3 to 1.0 eV from a metal with trapped electrons, 0.2 ± 0.1 from a hydride's metal and 0.1 ± 0.2 from an O beside a vacancy. Beside a charged defect that was alone, with no free carriers, the shifts would be roughly 0.2 eV higher for each positive charge and lower for each negative one, which can be 100% of them, and that isn't added. The few drawn atoms leave the zero of the shifts with a hole unsure by about 0.04 eV, or 8% of a shift of 0.5 eV. In five defects' cells, a cutoff of 600 eV or four k-points moved r²SCAN's shifts by at most 0.01 eV, or 2% of their mean size. Between gases, such shifts were within about 5% of those of PySCF with all electrons, though each metal had only two or three gases. No larger cell was tried, and no second code has repeated a film.", "lab_check": "Against hydroxyls' measured O 1s shifts in eight crystalline hydroxides and oxyhydroxides, r²SCAN's were 14% (0.16 eV) off on average, mostly too small, which passes our bar of 25%. LAK's and HSE06's were 12% off. In amorphous InGaZnO₄, ZnGa₂O₄ and ZnAl₂O₄, seven separations of O 1s from a metal's line, less the same in that metal's own oxide, were 92% (0.23 eV) off in r²SCAN, which misses that bar, though the sources themselves scatter by 0.1 to 0.3 eV. The shifts of metal–metal bonds in GaSe and InSe had the right sign and were 33% too small, but are too few for a test. No shift at a vacancy or a hydride was checked.", "series": "XPS shifts: added H atoms in amorphous In–Ga oxide (In:Ga = 1:2)", "cell": {"name": "cell 7, site 124", "atoms_with_no_defect": "In24 Ga48 O108", "side_Å": 13.11, "film's_density_g/cm³": 5.82}, "charge": "−1", "hydrogen_is": "H on metal", "atoms_within_4_Å_of_the_defect_or_described_below,_by_their_numbers_in_this_cell,_xyz_in_Å": "H 180: 0.00 0.00 0.00; In 14: -0.10 1.71 -0.10; In 5: 2.10 -0.82 -0.10; O 99: -0.02 -2.30 0.69; O 82: 1.33 -0.22 -2.06; O 108: 1.87 0.24 1.68; O 110: -1.59 -0.67 -2.05; O 172: -1.75 1.89 1.20; O 81: -1.44 -0.65 2.45; Ga 37: -1.85 -2.28 0.54; O 124: -0.26 2.26 -2.07; In 12: 0.36 0.07 3.10; Ga 58: -0.11 0.54 -3.10; O 103: -3.23 -1.00 0.31; O 88: 0.63 3.11 1.24; Ga 59: -3.30 -0.26 -1.41; Ga 62: -2.94 0.63 1.99; O 138: 3.53 0.66 -0.80; O 100: 2.27 -2.70 -1.09; In 18: 0.28 -3.73 -0.81; Ga 30: -0.86 2.99 2.39", "about_this_form": ["This form came from a search for H on metal, which usually isn't the lowest at this charge: in r²SCAN a hydroxyl beside a metal–metal bond is often lower."], "atoms": [{"line": "O 1s of atom 82", "is": "the most changed O within 4 Å", "neighbours_(and_how_many_O_each_metal_has)": "Ga at 1.94 Å (6 O), In at 2.19 Å (5 O), In at 2.22 Å (6 O), In at 2.27 Å (6 O)", "from_the_defect_Å": 2.46, "in_the_perfect_film": "Ga at 1.98 Å (6 O), In at 2.10 Å (5 O), In at 2.23 Å (7 O), In at 2.50 Å (6 O)", "moved_from_there_Å": 0.75, "initial-state_shift_in_r²SCAN_eV": -0.51, "of_which_the_change_from_the_perfect_film_eV": -0.43, "shift_with_the_hole_eV": {"r²SCAN": -0.87, "LAK": -0.92, "HSE06": -0.88}}, {"line": "In 3d of atom 14", "is": "the nearest metal to an H on metal", "neighbours": "O at 2.06, 2.07 and 2.10 Å; H at 1.72 Å; nearest metal Ga at 2.89 Å", "from_the_defect_Å": 1.72, "in_the_perfect_film": "O at 2.07, 2.10, 2.14, 2.16 and 2.40 Å; nearest metal Ga at 2.95 Å", "moved_from_there_Å": 0.46, "initial-state_shift_in_r²SCAN_eV": 0.33, "of_which_the_change_from_the_perfect_film_eV": -0.13, "shift_with_the_hole_eV": {"r²SCAN": 0.16, "LAK": 0.14, "HSE06": 0.19}}], "other_atoms_within_4_Å": {"columns": "the atom (and its neighbours), its distance from the defect in Å, its initial-state shift in r²SCAN, and the change in that from the perfect film, in eV", "rows": ["In 5 (5 O and 1 H, was 7 O) 2.25 0.31 0.13", "O 99 (InGa2, was In2Ga2) 2.40 0.14 0.18", "O 108 (In2Ga, was In3Ga) 2.53 -0.28 -0.35", "O 110 (Ga3) 2.68 0.17 -0.03", "O 172 (InGa2) 2.84 -0.32 -0.23", "O 81 (InGa2) 2.91 0.07 0.08", "Ga 37 (4 O) 2.98 0.59 0.08", "O 124 (In2Ga2) 3.08 0.28 0.24", "In 12 (4 O) 3.12 0.40 0.06", "Ga 58 (6 O) 3.15 -0.30 -0.02", "O 103 (Ga3, was Ga4) 3.40 0.99 -0.11", "O 88 (InGa2) 3.41 0.09 0.06", "Ga 59 (4 O) 3.59 -0.04 -0.04", "Ga 62 (5 O, was 6 O) 3.60 -0.16 -0.11", "O 138 (In2Ga) 3.68 -0.58 0.01", "O 100 (In3Ga) 3.69 0.43 -0.21", "In 18 (6 O) 3.83 0.03 0.20", "Ga 30 (4 O) 3.92 -0.11 -0.06"]}, "initial-state_shifts_in_r²SCAN_of_the_cell's_108_O": {"mean_change_from_the_perfect_film_of_the_11_within_4_Å_eV": -0.07, "greatest_eV": {"here": 0.99, "at_the_same_sites_in_the_perfect_film": 1.1}, "number_over_+0.8_eV": {"here": 2, "at_the_same_sites_in_the_perfect_film": 2}}, "rough_addition_to_the_shifts_beside_the_defect_if_it_were_alone,_with_no_background_or_free_carriers,_as_a_point_charge_in_the_film's_calculated_static_permittivity_eV": -0.2, "mean_seconds_for_one_hole_on_16_vCPUs,_with_the_last_two_starting_from_r²SCAN's_orbitals": {"the start in PBEsol": 210, "r²SCAN": 330, "LAK": 410, "HSE06": 2374}, "run_times": ["r²SCAN ground state, with core levels and field gradients, in VASP, 2 runs (180 to 181 atoms): 566 to 643 s each on 16 vCPUs (Intel Xeon).", "single points with a core hole in r²SCAN, then LAK, then HSE06, in VASP, 2 runs (181 atoms): 3,074 to 3,574 s each on 16 vCPUs (Intel Xeon).", "LAK ground state, with core levels and field gradients, in VASP (181 atoms): 703 s on 16 vCPUs (Intel Xeon).", "HSE06 ground state, with core levels and field gradients, in VASP (181 atoms): 3,247 s on 16 vCPUs (AMD EPYC)."]}